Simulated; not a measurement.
{"formula": "KSr3BiO6", "space_group": "R-3c", "property": "refractive index and optical absorption", "method": {"name": "r²SCAN by independent particles, moved to HSE06's gap, without excitons, local fields, phonons or spin–orbit coupling", "program": "dft", "known_error": "In our tests on 54 crystals with direct gaps over 1.2 eV, it missed the refractive index measured below the gap by 3% on average, while Abbe numbers were about a quarter too high, and absorption near the edge was often only half the measured."}, "notes": ["If p, d or f levels of Bi form a band edge, spin–orbit coupling mixes them, which can brighten a weak or forbidden transition, though not one that parity forbids, and can shrink the spread between polarisations.", "The onsets share the error of HSE06's gap. In our tests on 150 semiconductors to which it gave 1 to 4 eV, HSE06 missed the measured gap by 0.3 eV on average, and was up to about 1 eV too narrow in ionic ones.", "The remaining notes are on the crystal's structure and ground state.", "The gap in r²SCAN is typically 20 to 30% too narrow, by our tests."], "values": {"refractive_index_at_long_wavelengths": 1.92, "electronic_permittivity": 3.69, "refractive_index_at_589_nm": 1.98, "refractive_index_at_589_nm_by_polarisation": {"across c": 1.99, "along c": 1.95}, "birefringence_at_long_wavelengths": 0.033, "birefringence_at_589_nm": 0.043, "abbe_number": 20, "onset_of_direct_absorption_at_1_per_μm_eV": 3.47, "onset_above_band_gap_eV": 0.25, "onset_of_direct_absorption_at_10_per_μm_eV": 3.95, "direct_absorption_at_589_nm_per_μm": 0, "efficiency_of_an_ideal_solar_cell_0.5_μm_thick_by_direct_absorption_percent": 1.5}, "structure": {"cell": {"a": 9.929, "c": 12.386}, "sites": [["K", "6a", 0, 0, 0.25], ["Sr", "18e", 0.3509, 0, 0.25], ["Bi", "6b", 0, 0, 0], ["O", "36f", 0.0331, 0.1932, 0.405]], "relaxed_in": "r²SCAN", "starting_structure": "a guess, made by putting other elements into another crystal's structure, and relaxing or resizing it with learned potentials"}, "ground_state": {"method": "r²SCAN", "program": "dft", "energy_above_hull_meV_per_atom": 1, "magnetic_order": "none"}, "notes_on_the_results": {"notes": ["Every transition is moved up by 0.98 eV, which makes the least direct gap 3.31 eV, as in HSE06. The band gap in HSE06 is 3.22 eV, and without phonons nothing is absorbed between the two.", "The transition across r²SCAN's least direct gap, at Γ, is forbidden or nearly so: its Kane energy 2|p|²/m is under 0.01 eV. The first transition at that point whose mean Kane energy is 1 eV or more lies 0.19 eV higher.", "Some polarisation reaches 1 per μm at 3.39 eV, and at 3.49 eV all of them do, a spread of 0.10 eV. By axis, it is first reached at 3.49 eV across c and 3.39 eV along c.", "Up to 10 eV, the mean ε₂, smoothed by 0.1 eV, has peaks of 2.6 at 4.6 eV, 6.9 at 7.4 eV and 4.6 at 8.5 eV."]}, "run_times": {"this_property": ["HSE06 single point with band energies (22 atoms, 32 k-points, bands at 1 k-point): 17 s on 16 vCPUs (AMD EPYC).", "r²SCAN single point with independent-particle optics (22 atoms, 54 k-points, 193 bands, k·p interpolation between the k-points): 94 s on 4 vCPUs (Intel Xeon).", "r²SCAN single point with independent-particle optics (22 atoms, 54 k-points, 1 k-point for the optics, 63 empty bands): 28 s on 4 vCPUs (Intel Xeon).", "Together these used 13 vCPU-minutes."]}}